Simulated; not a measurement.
{"formula": "CaAl2SiN4", "space_group": "Pmn2_1", "property": "lattice thermal conductivity", "of": {"temperature_K": 600}, "method": {"name": "the phonons' Boltzmann equation with three-phonon, four-phonon and isotope scattering, and wave-like tunnelling between branches, on forces from r²SCAN", "program": "The DFT code, phono3py 4.13 and FourPhonon 1.3, with our own scripts for the force constants", "known_error": "In our test of r²SCAN near 300 K on 44 crystals that are bonded in three dimensions, it lay typically 13% above single crystals' measured values and 50% above polycrystals', and one in ten was off by a factor of 2."}, "notes": ["The conductivity is a mean over directions, for the perfect lattice as it is at 0 K, whether or not that survives to this temperature.", "The force constants were fitted to the forces in 86 randomly displaced supercells, with Born charges found by perturbation theory with r²SCAN.", "The strongest bonds set the cubic forces' share, which says little of a loosely held atom.", "The carriers' medians are weighted by the heat that each mode carries, and that of the free path needn't be the product of the other two. These medians follow whichever modes still carry the heat, so more scattering can raise them.", "Branches are counted from the lowest at each wavevector.", "The phonons' mesh has 441 wavevectors, and a listed mode's share of the heat is that of all its equivalent wavevectors together. The modes nearest Γ also stand for the longer waves that the mesh misses, so their shares, and those of the lowest frequencies, depend on the mesh.", "Tunnelling between branches is in the conductivity, and is left out of the shares of the heat and of the medians.", "The crystal is taken as perfectly ordered, and any mixing of its elements on one kind of site, as in a solid solution, would usually lower the conductivity, and greatly if their masses differ widely.", "An element's sites are numbered in the order in which the structure lists them.", "Wavevectors q are in the reciprocal axes of the conventional cell.", "The remaining notes are on the crystal's structure and ground state.", "The gap in r²SCAN is typically 20 to 30% too narrow, by our tests."], "structure": {"cell": {"a": 6.695, "b": 5.359, "c": 5.097}, "sites": [["Ca", "2a", 0, 0.17, 0], ["Al", "4b", 0.2487, 0.3364, 0.4801], ["Si", "2a", 0, 0.8059, 0.4777], ["N", "2a", 0, 0.1369, 0.5259], ["N", "2a", 0, 0.7546, 0.1369], ["N", "4b", 0.2034, 0.656, 0.6167]], "relaxed_in": "r²SCAN", "starting_structure": "a calculated one from the Alexandria database"}, "values": {"conductivity_W_per_m_K": 14, "conductivity_by_axis_W_per_m_K": {"a": 16, "b": 10, "c": 16}, "isotopically_pure_conductivity_W_per_m_K": 14, "conductivity_in_100_nm_grains_W_per_m_K": 8.6, "conductivity_by_axis_within_one_100_nm_grain_W_per_m_K": {"a": 9.3, "b": 6.5, "c": 10}, "frequency_below_which_heat_is_carried_in_100_nm_grains_cm-1": {"50%": 134, "90%": 398}, "percent_of_heat_by_the_lowest_three_branches_in_100_nm_grains": 60, "lattice_thermal_diffusivity_mm2_per_s": 4.4, "isochoric_heat_capacity_MJ_per_m3_K": 3.17, "heat_carriers": {"median_free_path_nm": 61, "median_speed_km_per_s": 5.0, "median_lifetime_ps": 9.7, "percent_of_heat_capacity_that_carries_half_the_heat": 0.56}, "frequency_below_which_heat_is_carried_cm-1": {"50%": 101, "90%": 354}, "percent_of_heat_by_frequency_cm-1": {"0 to 50": 14, "50 to 100": 33, "100 to 150": 24, "150 to 200": 6, "200 to 250": 3, "250 to 300": 5, "300 to 350": 4, "350 to 400": 5, "400 to 450": 2, "over 450": 4}, "percent_of_heat_by_branch": {"1": 26, "2": 27, "3": 21, "4": 1, "5": 2, "6": 1, "7 to 48": 22}, "modes_that_carry_the_most_heat": [{"branch": 2, "at": "q = (1/7, 0, 0)", "equivalent_wavevectors": 2, "frequency_cm-1": 44, "speed_km_per_s": 6.1, "lifetime_ps": 71, "percent_of_heat": 3.4}, {"branch": 2, "at": "q = (0, 0, 1/9)", "equivalent_wavevectors": 2, "frequency_cm-1": 43, "speed_km_per_s": 5.8, "lifetime_ps": 76, "percent_of_heat": 3.3}, {"branch": 3, "at": "q = (1/7, 0, 1/9)", "equivalent_wavevectors": 4, "frequency_cm-1": 103, "speed_km_per_s": 9.9, "lifetime_ps": 14, "percent_of_heat": 3.0}, {"branch": 3, "at": "q = (1/7, 0, 0)", "equivalent_wavevectors": 2, "frequency_cm-1": 69, "speed_km_per_s": 9.5, "lifetime_ps": 25, "percent_of_heat": 2.8}, {"branch": 2, "at": "q = (1/7, 1/7, 0)", "equivalent_wavevectors": 4, "frequency_cm-1": 61, "speed_km_per_s": 5.4, "lifetime_ps": 36, "percent_of_heat": 2.7}, {"branch": 3, "at": "q = (1/7, 1/7, 1/9)", "equivalent_wavevectors": 8, "frequency_cm-1": 129, "speed_km_per_s": 8.9, "lifetime_ps": 7.4, "percent_of_heat": 2.6}, {"branch": 3, "at": "q = (0, 0, 1/9)", "equivalent_wavevectors": 2, "frequency_cm-1": 80, "speed_km_per_s": 11, "lifetime_ps": 16, "percent_of_heat": 2.4}, {"branch": 1, "at": "q = (0, 1/7, 0)", "equivalent_wavevectors": 2, "frequency_cm-1": 43, "speed_km_per_s": 4.8, "lifetime_ps": 59, "percent_of_heat": 2.3}], "heat_capacity_weighted_anharmonic_linewidth_percent_of_frequency": 1.2, "cubic_forces_at_classical_thermal_displacements_percent_of_harmonic": 18, "four_phonon_percent_of_heat_carrying_phonons_scattering": 5, "tunnelling_percent_of_conductivity": 4}, "ground_state": {"method": "r²SCAN", "program": "dft", "energy_above_hull_meV_per_atom": 91, "magnetic_order": "none"}, "notes_on_the_results": {"notes": ["The conductivity would be 5% higher without four-phonon scattering, and 1% lower in the relaxation-time approximation.", "Our own correction for the longest sound waves, which phono3py's mesh samples poorly, gives 16% of the conductivity.", "The grains' walls are taken to scatter every phonon. The conductivity in grains includes 0.60 W/(m K) of tunnelling, which was calculated again with the walls' scattering added to the modes' widths. The values by axis within one grain include tunnelling.", "Tunnelling isn't calculated again for the mean values without four-phonon scattering and with one isotope of each element, but is held at 0.60 W/(m K).", "By the fitted force constants, the lowest optical mode at Γ is 179 cm⁻¹, moving the atoms mostly along b, with 71% of its kinetic energy on Ca, 14% on N and 14% on Al; and the lowest mode of the waves that double the cell, at q = (0, 1/2, 0), is 106 cm⁻¹, moving the atoms mostly along a, with 39% of its kinetic energy on Ca, 29% on Al and 29% on N (19% on N3). A mode can be low because its atoms are heavy, so these shares needn't show which atom is held most loosely.", "A separate calculation of its harmonic spectrum, by frozen waves, found no imaginary mode at its own wavevectors."]}, "run_times": {"this_property": ["Drawing of randomly displaced supercells: 2 s on 4 vCPUs (AMD EPYC).", "r²SCAN single point, 28 runs: from 6 s (48 atoms, 6 k-points) to 15 s (48 atoms, 2×2×2 k-mesh) on 4 vCPUs, summing to 4.6 min.", "r²SCAN single point, 62 runs: from 4 s (48 atoms, 12 k-points) to 18 s (80 atoms, 4 k-points) on 16 vCPUs, summing to 7.8 min.", "r²SCAN DFPT permittivity and Born charges with their ground state (16 atoms, 54 k-points, further k-points of its own for the field's response): 9 s on 16 vCPUs (Intel Xeon).", "phono3py and FourPhonon, phonon Boltzmann transport with three-phonon scattering and randomly sampled four-phonon processes, after a fit of force constants to given forces (16 atoms, 441 three-phonon q-points): 2.8 min on 16 vCPUs (Intel Xeon).", "Together these used 3.2 vCPU-hours."]}}